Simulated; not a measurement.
{"formula": "BaGe2", "space_group": "I4_1/amd", "property": "relaxed structure and ground state", "method": {"name": "PBE0", "program": "dft", "in_general": "The crystal is relaxed with density functional theory in a plane-wave PAW code, using PBE0, a hybrid functional with a quarter of exact exchange, with spin. DFT starts from a learned potential's guess (PET-MAD or PET-OMat) where that lies near the starting structure, and from the starting structure too where the guess goes far. A few collinear magnetic orders are tried wherever a moment survives, and the relaxation keeps the starting symmetry unless such an order lowers it. All this is at 0 K, for perfectly ordered crystals, without zero-point energy, spin–orbit coupling, a Hubbard U or long-range dispersion forces. Here r²SCAN relaxes each crystal first and searches its magnetic orders. PBE0 then relaxes it again on a coarser k-mesh, and its energy is corrected to the usual mesh by the change that r²SCAN shows between the two. In HSE06, where we tested it, that leaves an error of about 2 meV per atom in an insulator, and up to 20 in a metal. Where both functionals give a crystal no moments and a gap of over 0.15 eV, and r²SCAN shows that the coarser mesh displaces its structure, that is corrected in the same way."}, "notes": ["PBE0 began from r²SCAN's result, and ran on a coarser k-mesh. Its energy is corrected to the usual mesh by the change that r²SCAN shows between the two, which in a metal leaves it uncertain by 5 to 20 meV per atom."], "structure": {"origin_choice": 2, "cell": {"a": 4.807, "c": 14.612}, "sites": [["Ba", "4a", 0, 0.75, 0.125], ["Ge", "8e", 0, 0.25, 0.2913]], "relaxed_in": "PBE0", "starting_structure": "a measured one from the Crystallography Open Database", "before_relaxation": {"space_group": "I4_1/amd", "origin_choice": 2, "cell": {"a": 4.769, "c": 14.737}, "sites": [["Ba", "4a", 0, 0.75, 0.125], ["Ge", "8e", 0, 0.25, 0.2918]]}}, "values": {"volume_Å3_per_atom": 28.14, "density_g_per_cm3": 5.56, "formation_energy_eV_per_atom": -0.514, "band_gap_eV": 0.0, "magnetic_order": "none"}, "measured": ["Measured at an unlisted temperature: a = 4.769 Å and c = 14.737 Å (Zeitschrift für Naturforschung B 35, 397, 1980; COD 7221343). That crystal was made under high pressure. The relaxed volume is 0.7% larger. In the measured cell, the relaxed fractional coordinates put every atom within 0.01 Å of its measured place."], "notes_on_the_results": {"notes": ["Relaxed BaGe₂: space group I4_1/amd, 6 atoms in the primitive cell, 28.14 Å³ per atom, 5.56 g/cm³", "Neighbours: Ba has 12 Ge (4 at 3.42 and 8 at 3.61 Å). Ge has 3 Ge (1 at 2.44 and 2 at 2.69 Å) and 6 Ba (2 at 3.42 and 4 at 3.61 Å).", "Formation energy: −0.514 eV per atom, from bcc Ba (space group Im-3m) and Ge (space group Fd-3m).", "Magnetism: no moments.", "r²SCAN had relaxed the crystal to 28.19 Å³ per atom.", "Band gap (PBE0): none, so it is a metal."]}, "run_times": {"this_calculation": ["r²SCAN single point, 6 runs (6 atoms): from 4 s (64 k-points) to 10 s (512 k-points) on 4 vCPUs (AMD EPYC), summing to 42 s.", "r²SCAN relaxation (6 atoms, 243 k-points, 4 steps): 10 s on 4 vCPUs (AMD EPYC).", "PBE0 relaxation (6 atoms, 64 k-points, 4 steps): 6.2 min on 16 vCPUs (AMD EPYC).", "Together these used 1.7 vCPU-hours."]}}